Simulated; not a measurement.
{"formula": "Mn2Pd5Au5", "space_group": "C2/m", "property": "magnetic ground state among collinear orders", "method": {"name": "r²SCAN", "program": "dft", "known_error": "On metals of V to Ni other than oxides and halides in our tests, it told rightly whether a magnet has a net moment or is an antiferromagnet in 82 of 96, made strong magnets' net moments 14% too large on average, and gave moments to 13 of 22 that have no magnetic order. Its competing phases and elements may have used any of our builds. Put on one zero, their energies agreed within 0.13 meV per atom in nine of ten, but about one magnetic run in fifty ended in another state."}, "notes": ["The moments are spins alone, and a site's is that within a sphere whose radius is about 0.4 of its atom's shortest bond.", "A label such as Pd1 counts that element's sites, in the structure's order.", "The values with spin–orbit coupling rest on a further run, with no atom moved and the spins started along c. All the others leave it out.", "Moments that are too large can reverse the polarisation's sign, as they do in iron.", "In our tests r²SCAN made most magnetic metals' net moments too large, a few by over half. A weak moment can be several times too large, and even a large one may not be real."], "caution": "Some of these results are doubtful; see the notes after them.", "values": {"magnetic_order": "ferromagnetic", "kind_of_order_is_decided_in_this_method": true, "net_moment_μB_per_formula_unit": 9.39, "magnetisation_T": 0.57, "site_moments_μB": {"Mn": 4.27, "Pd1": 0.12, "Pd2": 0.11, "Pd3": 0.09, "Au1": 0.06, "Au2": 0.04, "Au3": 0.03}, "spin_polarisation_at_fermi_level_percent": -3, "with_spin_orbit": {"sizes_of_spin_moments_μB": {"Mn": 4.26}, "net_spin_moment_μB_per_formula_unit": 9.38}, "without_it_on_the_same_k_points": {"sizes_of_spin_moments_μB": {"Mn": 4.26}, "net_spin_moment_μB_per_formula_unit": 9.4}, "list_of_orders": [{"order": "parallel spins", "energy_meV_per_magnetic_atom": 0}, {"order": "spins opposed in all of the Mn–Mn pairs at 3.95 Å, none at 4.94 Å and none at 5.71 Å", "energy_meV_per_magnetic_atom": 3.2}, {"order": "spins opposed in none of the Mn–Mn pairs at 3.95 Å, all at 4.94 Å and all at 5.71 Å", "energy_meV_per_magnetic_atom": 11.2}, {"order": "spins opposed in none of the Mn–Mn pairs at 3.95 Å, all at 4.94 Å and none at 5.71 Å", "energy_meV_per_magnetic_atom": 18.4}]}, "structure": {"cell": {"a": 11.926, "b": 3.999, "c": 8.941, "beta": 116.19}, "sites": [["Mn", "4i", 0.084, 0, 0.7462], ["Pd", "2a", 0, 0, 0], ["Pd", "4i", 0.1646, 0, 0.4984], ["Pd", "4i", 0.2559, 0, 0.2526], ["Au", "2d", 0, 0.5, 0.5], ["Au", "4i", 0.3336, 0, 0.9991], ["Au", "4i", 0.4152, 0, 0.7471]], "relaxed_in": "r²SCAN", "starting_structure": "a calculated one from the Alexandria database"}, "ground_state": {"method": "r²SCAN", "program": "dft", "energy_above_hull_meV_per_atom": 10}, "notes_on_the_results": {"notes": ["By their coarse meshes of k-points, the list's energies can be several meV off.", "The polarisation is averaged over about 0.1 eV, and is negative since it favours the minority spin.", "This is the lowest state found from 12 collinear starts. The list's distances and energies, per Mn, are from rougher runs with fewer k-points, on the structure relaxed from parallel spins. With the two compared states relaxed and with the full k-points, the best other state lies 7.0 meV per Mn higher. The list leaves out further states, from +19.1 up."]}}